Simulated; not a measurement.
{"formula": "Cs3KMn2Br8", "space_group": "P-3m1", "property": "orbital make-up of the electronic states", "method": {"name": "r²SCAN+U+rVV10 (U = 1.7 eV on Mn), with Löwdin's projections of the states", "program": "our DFT code", "known_error": "In our tests on eleven compounds of Cr to Ni, VASP's U, which acts on other orbitals than our DFT code's, gave the d states 1 to 9 points more of the valence edge, in one made the lowest empty state another band's, and moved the d states' centre up by up to 0.4 eV and the anion's p down by up to 0.6 in the five where those were compared, while another choice of orbitals often changes a share by 10 to 60% of itself."}, "notes": ["Our DFT code projects the states on free atoms' orbitals, made orthogonal by Löwdin's method, and our own script averages over energy, so counts and shares are approximate.", "A shell's centre is the mean energy of the middle 80% of its filled states, over all its element's atoms, and its marks are the means around their 10% and 90% points. Its count includes its share of the bonds, so a formally empty shell has one too.", "Energies are from the valence-band top, and states are counted down to −12 eV, or −17 for Cs 5p, K 3p and Br 4p. A shell may have gaps between its marks, so its centre is a mean and needn't be a level. Weight in a distant band can pull a mark far out, and the centre too.", "The U lowers the filled states of the shell that it acts on and raises the empty ones, so these figures depend on its size.", "The shares of the highest filled and the lowest empty state are means over any states that are degenerate with them. Those within 0.3 eV can differ, since a flatter band nearby can outweigh that state.", "The empty d shell of Cs isn't projected on, so the other atoms' shares take in part of that weight.", "These states are calculated without spin–orbit coupling, which would split Br 4p and Cs 5p.", "The remaining notes are on the crystal's structure and ground state.", "In our tests on five chlorides and bromides, the gap in r²SCAN with a U was up to 1.5 eV too narrow.", "r²SCAN+U+rVV10 can choose the wrong magnetic order, or give one to a crystal that really has none."], "caution": "Some of these results are doubtful; see the notes after them.", "values": {"filled_shells": {"Cs 5p": {"electrons_per_atom": 6.0, "centre_eV": -7.09, "lower_mark_eV": -7.2, "upper_mark_eV": -6.9}, "K 3p": {"electrons_per_atom": 6.0, "centre_eV": -12.15, "lower_mark_eV": -12.5, "upper_mark_eV": -12.1}, "Mn 3d": {"electrons_per_atom": 5.2, "centre_eV": -2.73, "lower_mark_eV": -3.5, "upper_mark_eV": -0.5}, "Br 4p": {"electrons_per_atom": 5.7, "centre_eV": -1.4, "lower_mark_eV": -2.9, "upper_mark_eV": -0.5}}, "shares_within_0.3_eV_of_the_valence_band_top_percent": {"Br 4p": 78, "Mn 3d": 20, "the rest": 2}, "shares_within_0.3_eV_of_the_conduction_band_bottom_percent": {"Mn 3d": 37, "Br 4p": 3, "the rest": 60}, "shares_of_the_highest_filled_state_percent": {"Br 4p": 79, "Mn 3d": 20, "the rest": 1}, "shares_of_the_lowest_empty_state_percent": {"Mn 3d": 13, "Br 4p": 2, "the rest": 86}}, "structure": {"cell": {"a": 7.867, "c": 10.172}, "sites": [["Cs", "1a", 0, 0, 0], ["Cs", "2d", "1/3", "2/3", 0.3882], ["K", "1b", 0, 0, 0.5], ["Mn", "2d", "1/3", "2/3", 0.8108], ["Br", "2d", "1/3", "2/3", 0.0509], ["Br", "6i", 0.1684, 0.8316, 0.7007]], "relaxed_in": "r²SCAN+U+rVV10 (U = 1.7 eV on Mn)", "starting_structure": "a calculated one from the Alexandria database"}, "ground_state": {"method": "r²SCAN+U+rVV10", "program": "our DFT code", "energy_above_hull_meV_per_atom": 69, "magnetic_order": "antiferromagnetic"}, "notes_on_the_results": {"notes": ["The highest energy at which Cs 5p holds most of the states is −6.92 eV, and the next band begins 3.30 eV above that. The highest energy at which K 3p holds most of the states is −12.07 eV, and the next band begins 4.80 eV above that.", "The rest of the states lies in shells that aren't named, such as most elements' outer s, or in no orbital, as between the atoms. At the conduction-band bottom it is so large that the named shells are a poor description. Most metals' empty p shells aren't projected on, so their neighbours' counts and shares take in part of that weight."]}, "run_times": {"this_property": ["Our DFT code, r²SCAN+U+rVV10 single point with density of states (28 atoms, 36 k-points, 168-point k-mesh for the density of states, spin-polarised): 4.7 min on 16 vCPUs (Intel Xeon)."]}}